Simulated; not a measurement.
{"formula": "CsKHgF6", "space_group": "P3m1", "property": "Bader charges", "method": {"name": "r²SCAN, with Bader's analysis of the density", "program": "our DFT code", "known_error": "In our tests on over 100 crystals, our DFT code's and VASP's mean charges of an element differed by 0.01 e in the median, and by about 0.3 e at most, in perchlorates, where our DFT code's match a calculation with all the electrons."}, "notes": ["A Bader charge is not an oxidation state: in a salt it's usually smaller, and in an alloy it also counts how the atoms share the space.", "Our own script averages the atoms' charges, and gives any maximum of the density on a bond between two like atoms of a non-metal or metalloid to those atoms.", "The values leave out spin–orbit coupling.", "The remaining notes are on the crystal's structure and ground state.", "The gap of a halide in r²SCAN is typically 25 to 35% too narrow, by our tests.", "r²SCAN can choose the wrong magnetic order, or give one to a crystal that really has none."], "values": {"mean_charges_e": {"Cs": 0.95, "K": 0.93, "Hg": 1.78, "F": -0.61}, "mean_basin_volumes_Å3": {"Cs": 30.8, "K": 21.1, "Hg": 14.1, "F": 15.7}}, "structure": {"cell": {"a": 6.184, "c": 4.84}, "sites": [["Cs", "1a", 0, 0, 0], ["K", "1b", "1/3", "2/3", 0.4458], ["Hg", "1c", "2/3", "1/3", 0.7151], ["F", "3d", 0.4982, 0.5018, 0.9318], ["F", "3d", 0.8288, 0.1712, 0.4798]], "relaxed_in": "r²SCAN", "starting_structure": "a calculated one from the Alexandria database"}, "ground_state": {"method": "r²SCAN", "program": "our DFT code", "energy_above_hull_meV_per_atom": 14, "magnetic_order": "antiferromagnetic"}, "notes_on_the_results": {"notes": ["The remaining notes are on the crystal's structure and ground state.", "The crystal's relaxation began in space group P3 with 9 atoms in the primitive cell, and ended within 0.03 Å of the higher symmetry of space group P3m1."]}, "run_times": {"this_property": ["Our DFT code, r²SCAN single point with Bader charges (18 atoms, 144 k-points, spin-polarised): 55 s on 16 vCPUs (Intel Xeon)."]}}